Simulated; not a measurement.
{"compound": "Ti(C4H9O)(C6H6NO)2(OiPr)", "formula": "C19H28N2O4Ti", "g_per_mol": 396.3, "ligands_with_charges_guessed_from_their_bond_lengths": {"C4H9O": "CC(C)C[O-], bound by 1 O", "C6H6NO": "[O-]Cc1ccccn1, bound by 1 N and 1 O", "OiPr": "CC(C)[O-], bound by 1 O"}, "crystal": "The start is a measured structure (at 152 K, Timothy J. Boyle et al., 2007, doi:10.1021/ic0618798; COD 4307348). As it's used here, it's in P2_1/c and is made of molecules, with 4 C19H28N2O4Ti in a primitive cell.", "method": "Plane-wave PAW DFT in VASP 6.6.1, at 520 eV, without spin–orbit coupling. rev-vdW-DF2 relaxed the crystal, with its cell and in its starting symmetry unless a mode at Γ proved clearly unstable, and the free molecule. r²SCAN-D4, r²SCAN+rVV10 and, in all but the dearest crystals, PBE0-D4 are single points on those structures. The compound is taken to stay this crystal and to evaporate whole: melting, other crystal forms, the loss of a ligand and decomposition weren't calculated, so a value doesn't show that it can be sublimed. Each molecule is in a cube that keeps it over 9 Å from its images, with a dipole correction. The crystal's k-mesh is 2×2×1 for its energies, in a primitive cell of 8.9×12.4×18.3 Å, and repeats over at least 10.5 Å for its relaxation. PBE0's exact exchange is cut off at 7 Å in both phases. No larger or smaller molecule was tried in the vapour. Its vibrations weren't calculated, so it has no vapour pressure, and the crystal's stability is untested.", "known_errors": ["In a check against measurements, rev-vdW-DF2 met our marks for enthalpies and temperatures, but missed our mark for changes between like compounds. They're mostly halides, carbonyls, cyclopentadienyls and β-diketonates, with no amide or alkoxide. Some vibrations, single points and gases' shapes were redone after its first scores.", "On 69 measured crystals the enthalpy's mean error was 13% in rev-vdW-DF2, 13% in r²SCAN-D4, 19% in r²SCAN+rVV10 and 11% in PBE0-D4, with biases of +8%, +3%, +17% and +3%. Part of that is the measurements', as two of one compound differ by 13% on average, in the 39 that have several. In rev-vdW-DF2 the change between 92 like pairs was off by 14 kJ/mol (81% of its mean size), with the right sign in 40 of the 53 changes of 10 kJ/mol or more.", "On 29, the kelvins at which a measured pressure is reached were off by 8%, 12%, 8% and 12%, in that order of methods, and the pressures by a mean 1.0, 1.6, 1.0 and 1.7 powers of ten. For the 16 metal-organics, hypothetical packings included, log10 of the calculated pressure over the measured one averaged +1.2, +1.9, +0.1 and +2.4, and 9 M(acac)3's entropies of sublimation were 12 to 20% too high, which r²SCAN+rVV10's high enthalpies offset.", "Hypothetical packings were off by 24% in 25 enthalpies and 15% in 6 temperatures, in rev-vdW-DF2. The worst temperature, ZrBr4's, was off by -44%.", "A second DFT program, our DFT code, repeated 44 early crystals' static energies on the same structures. It differed by a mean 1.5% in r²SCAN+rVV10, but was always lower in rev-vdW-DF2: by 4 to 7% for compounds with carbon, and by up to 18% for halides.", "In small crystals, 680 eV (six tested) or finer grids (five) moved the static energies by 0.6% at most. Another 3 Å on the least vacuum and the mesh's least repeat (eleven) moved them by up to 0.3%, or 2% in SbI3. A larger cell for the vibrations moved six crystals' entropies by up to 1.6%, and their lowest optical modes by up to 7%, but in 39 whose first cell had forces of over 0.04 eV/Å it moved the entropy by up to 6%, and in 17 of those a low mode by 10 to 58%. ", "For a random 30 early molecules of over 35 atoms, a longer search of the gas's shapes, from another seed, gained at most 0.6 kJ/mol (0.3% of the static energy). "], "spin": {"net_unpaired_electrons": "0", "about": "No other spin of the crystal's own molecule was calculated."}, "sublimation": [{"change": "Ti(C4H9O)(C6H6NO)2(OiPr), crystal → Ti(C4H9O)(C6H6NO)2(OiPr), gas", "static_energy_kJ_per_mol": {"rev-vdW-DF2": 171.1, "r²SCAN-D4": 161.9, "r²SCAN+rVV10": 180.0, "PBE0-D4": 156.7, "range": "23.3 kJ/mol, 14% of their mean size"}, "enthalpy_at_298_K_kJ_per_mol_guessed_as_2RT_less": {"rev-vdW-DF2": 166.1, "r²SCAN-D4": 157.0, "r²SCAN+rVV10": 175.1, "PBE0-D4": 151.7, "range": "23.4 kJ/mol, 14% of their mean size"}}], "parts_of_the_first_static_energy_kJ_per_mol": {"parting_the_rigid_molecules_in_rev-vdW-DF2": 181.2, "their_relaxing_in_the_gas_in_rev-vdW-DF2": -10.2, "the_D4_term_of_r²SCAN-D4": 87.8, "the_D4_term_of_PBE0-D4": 143.5}, "in_rev-vdW-DF2": {"mean_bonds_Å": {"measured": {"Ti–O": 1.866, "Ti–N": 2.266}, "relaxed_crystal": {"Ti–O": 1.892, "Ti–N": 2.268}, "gas": {"Ti–O": 1.886, "Ti–N": 2.274}}, "crystal": {"density_g_per_cm3": 1.316, "short_contacts_between_molecules_Å": {"O···H": 2.25, "H···H": 2.02, "C···H": 2.76, "Ti···C": 4.28}, "space_group": "P2_1/c", "hall_symbol": "-P 2ybc", "cell_Å_and_degrees": [8.936, 12.376, 18.34, 90.0, 99.572, 90.0], "fractional_sites": "Ti 0.2216 0.4955 0.8171; O 0.0142 0.4469 0.8016; O 0.4368 0.4861 0.8538; O 0.2158 0.6321 0.8588; O 0.2105 0.5237 0.7171; N 0.1870 0.4236 0.9270; N 0.2839 0.3218 0.7974; C 0.1005 0.3504 0.0574; C 0.3979 0.1189 0.7713; C 0.2480 0.3880 0.0571; C 0.2419 0.1394 0.7543; C 0.9988 0.3486 0.9912; C 0.4951 0.2007 0.8019; C 0.2867 0.4232 0.9907; C 0.1900 0.2425 0.7672; C 0.0457 0.3865 0.9270; C 0.4332 0.3009 0.8154; C 0.9436 0.3925 0.8531; C 0.5259 0.3947 0.8503; C 0.0412 0.5660 0.6044; C 0.2412 0.4195 0.6100; C 0.3852 0.8639 0.9770; C 0.2906 0.8609 0.8392; C 0.3182 0.6884 0.9120; C 0.1296 0.4775 0.6513; C 0.2798 0.8087 0.9136; H 0.0638 0.3241 0.1086; H 0.4454 0.0404 0.7606; H 0.3329 0.3911 0.1074; H 0.1600 0.0769 0.7320; H 0.8825 0.3199 0.9890; H 0.6175 0.1864 0.8144; H 0.4004 0.4529 0.9871; H 0.0700 0.2640 0.7530; H 0.9089 0.3090 0.8344; H 0.8377 0.4346 0.8608; H 0.5851 0.3698 0.9063; H 0.6176 0.4106 0.8174; H 0.9669 0.6094 0.6368; H 0.9699 0.5311 0.5552; H 0.1199 0.6247 0.5857; H 0.1826 0.3842 0.5577; H 0.2997 0.3539 0.6440; H 0.3274 0.4771 0.5973; H 0.3709 0.8312 0.0314; H 0.3635 0.9515 0.9775; H 0.5052 0.8524 0.9710; H 0.2533 0.9457 0.8377; H 0.2194 0.8173 0.7938; H 0.4093 0.8586 0.8292; H 0.4353 0.6793 0.9000; H 0.3185 0.6524 0.9677; H 0.0467 0.4184 0.6667; H 0.1611 0.8162 0.9235"}, "gas": {"Ti(C4H9O)(C6H6NO)2(OiPr)": {"search": "The learned potential OrbMol-v2 relaxed 40 shaken starts, with any groups turned, and no other isomer tried. DFT relaxed the shape that it has in the crystal's start, and the potential's lowest. They ended within 0.3 kJ/mol.", "ligand_atoms_at_bonding_distance": "Ti has 2 N and 4 O", "dipole_D": 7.46, "structure_Å": "Ti 0.010 -0.140 -0.528; O 1.936 -0.277 -0.614; O -1.665 0.135 0.399; O -0.624 -1.689 -1.279; O -0.025 1.108 -1.882; N 0.619 -1.337 1.302; N 0.380 1.591 0.906; C 1.608 -2.879 3.385; C 0.502 3.801 2.580; C 0.241 -2.597 3.300; C 1.649 3.349 1.918; C 2.464 -2.383 2.408; C -0.700 3.130 2.385; C -0.214 -1.821 2.241; C 1.544 2.239 1.090; C 1.931 -1.612 1.370; C -0.726 2.021 1.533; C 2.737 -1.025 0.236; C -1.964 1.216 1.215; C 1.016 1.655 -3.968; C 0.349 3.444 -2.300; C -3.731 -3.399 -2.529; C -2.946 -1.032 -2.959; C -1.788 -2.476 -1.245; C 0.866 2.019 -2.493; C -2.527 -2.456 -2.589; H 1.998 -3.482 4.207; H 0.550 4.669 3.240; H -0.462 -2.972 4.045; H 2.609 3.851 2.041; H 3.537 -2.586 2.438; H -1.617 3.455 2.882; H -1.267 -1.562 2.106; H 2.394 1.837 0.532; H 3.568 -0.418 0.666; H 3.230 -1.861 -0.312; H -2.437 0.894 2.172; H -2.701 1.895 0.727; H 1.381 0.622 -4.065; H 1.728 2.330 -4.470; H 0.041 1.729 -4.476; H 1.039 4.177 -2.749; H 0.243 3.678 -1.229; H -0.639 3.553 -2.775; H -3.430 -4.429 -2.276; H -4.259 -3.428 -3.494; H -4.452 -3.061 -1.765; H -3.459 -1.014 -3.934; H -2.076 -0.361 -3.008; H -3.638 -0.627 -2.200; H -2.469 -2.096 -0.453; H -1.513 -3.520 -0.989; H 1.859 1.919 -2.005; H -1.819 -2.828 -3.354"}}}, "run_times": ["r²SCAN single point on a molecule, to choose its spin, in VASP (54 atoms): 89 s on 16 vCPUs (AMD EPYC).", "rev-vdW-DF2 relaxation of a crystal and its cell in VASP (216 atoms): 1,569 s on 32 vCPUs (AMD EPYC).", "single points on a crystal, up to r²SCAN+rVV10, in VASP (216 atoms): 589 s on 32 vCPUs (AMD EPYC).", "single points on a crystal, up to PBE0, in VASP (216 atoms): 5,360 s on 32 vCPUs (Intel Xeon).", "rev-vdW-DF2 single point on a molecule in its crystal's shape, in VASP (54 atoms): 278 s on 16 vCPUs (AMD EPYC).", "a search of a molecule's shapes, with the learned potential OrbMol-v2 (54 atoms): 269 s on 8 vCPUs (AMD EPYC).", "rev-vdW-DF2 relaxation of a molecule in VASP, 2 runs (54 atoms): 2,068 to 2,286 s each on 16 vCPUs (AMD EPYC).", "single points on a molecule, up to r²SCAN+rVV10, in VASP (54 atoms): 558 s on 16 vCPUs (AMD EPYC).", "single points on a molecule, up to PBE0, in VASP (54 atoms): 340 s on 16 vCPUs (AMD EPYC)."]}